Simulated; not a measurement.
{"formula": "Li2HfN2", "space_group": "P-3m1", "property": "band gap under pressure", "method": {"name": "r²SCAN, from cells of slightly less and more volume with the shape and atoms relaxed, at 0 K", "program": "dft", "known_error": "In our tests of r²SCAN on nine mostly stiff crystals without moments, the gap's dE/d ln V was on average 1.0 eV from the measured one and its dE/dP 7 meV per GPa, though a soft crystal's error per GPa can be many times that."}, "notes": ["The slopes leave out spin–orbit coupling, which can change them.", "The remaining notes are on the crystal's structure and ground state.", "The gap in r²SCAN is typically 20 to 30% too narrow, by our tests."], "caution": "Some of these results are doubtful; see the notes after them.", "structure": {"cell": {"a": 3.244, "c": 5.423}, "sites": [["Li", "2d", "1/3", "2/3", 0.3835], ["Hf", "1a", 0, 0, 0], ["N", "2d", "1/3", "2/3", 0.7784]], "relaxed_in": "r²SCAN", "starting_structure": "a calculated one from the Materials Project"}, "values": {"gap_slope_with_pressure_meV_per_GPa": -1.2, "gap_slope_with_log_volume_eV": 0.17, "least_direct_gap_slope_with_log_volume_eV": 0.51, "hydrostatic_bulk_modulus_GPa": 140}, "ground_state": {"method": "r²SCAN", "program": "dft", "energy_above_hull_meV_per_atom": 0, "band_gap_eV": 2.27, "band_gap_with_spin_orbit_eV": 2.23, "magnetic_order": "none"}, "notes_on_the_results": {"notes": ["With 2% less and more volume (steps of 0.02 in ln V), and the shape and atoms relaxed, the pressure changes by +2.98 and −2.63 GPa, which is a bulk modulus of 140 GPa. Each 1% of volume changes a by 0.24% and c by 0.52%.", "The r²SCAN gap changes by −2 meV when squeezed and by +5 meV when stretched, so dE/d ln V is 0.17 eV and dE/dP is −1.2 meV per GPa. The two sides differ, so that slope is rough.", "The least direct gap changes by −9 meV when squeezed and by +12 meV when stretched, so its dE/d ln V is 0.51 eV and its dE/dP is −3.6 meV per GPa.", "A slope of under 1 eV in the volume is within the method's error, so even its sign is unsure."]}, "run_times": {"this_property": ["r²SCAN relaxation in a fixed cell, 7 runs (5 atoms, 972 k-points): from 8 s (1 step) to 20 s (4 steps) on 4 vCPUs (Intel Xeon), summing to 95 s.", "r²SCAN single point with band energies, 3 runs (5 atoms, 240 k-points): from 5 s (bands at 69 k-points) to 7 s (bands at 71 k-points) on 4 vCPUs (Intel Xeon), summing to 19 s.", "Together these used 7.6 vCPU-minutes."]}}